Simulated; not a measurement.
{"formula": "Tl4PdP2S8", "space_group": "P-1", "property": "relaxed structure and formation energy", "method": {"name": "r²SCAN+rVV10", "program": "our DFT code"}, "notes": ["The values with spin–orbit coupling rest on a further run, with no atom moved. All the others leave it out. In our tests on six compounds, our DFT code and VASP differed by 0.01 eV per atom on average in the coupling's effect on the formation energy.", "The hull is built from a list of measured and predicted phases of these elements, in the same method. Most of those were relaxed by a learned potential and then loosely by DFT, which in a few left the potential's cell as it was.", "In our tests the cohesive energies of 22 transition metals missed by 0.4 eV per atom on average, and a compound carries its elements' errors in proportion.", "Without spin–orbit coupling, which lowers free atoms of Tl, Pb, Bi and Po, the cohesive energy is too high.", "A label such as Tl1 counts that element's sites, in the structure's order.", "The gap in r²SCAN+rVV10 is typically 20 to 30% too narrow, by our tests."], "caution": "Some of these results are doubtful; see the notes after them.", "structure": {"cell": {"a": 6.143, "b": 6.866, "c": 8.979, "alpha": 83.56, "beta": 80.85, "gamma": 85.52}, "sites": [["Tl", "2i", 0.2361, 0.3187, 0.136], ["Tl", "2i", 0.2407, 0.8116, 0.5318], ["Pd", "1a", 0, 0, 0], ["P", "2i", 0.1922, 0.2881, 0.7331], ["S", "2i", 0.1353, 0.774, 0.1863], ["S", "2i", 0.2676, 0.5299, 0.8221], ["S", "2i", 0.2627, 0.321, 0.506], ["S", "2i", 0.3365, 0.0345, 0.8347]], "relaxed_in": "r²SCAN+rVV10", "before_relaxation": {"source": "a calculated one from the Open Quantum Materials Database", "space_group": "P-1", "cell": {"a": 6.46, "b": 6.929, "c": 9.178, "alpha": 87.72, "beta": 83.16, "gamma": 86.11}, "sites": [["Tl", "2i", 0.2521, 0.3472, 0.1296], ["Tl", "2i", 0.2588, 0.7814, 0.5356], ["Pd", "1a", 0, 0, 0], ["P", "2i", 0.1695, 0.2649, 0.7389], ["S", "2i", 0.1371, 0.8044, 0.1879], ["S", "2i", 0.2306, 0.5221, 0.8218], ["S", "2i", 0.2355, 0.2684, 0.5184], ["S", "2i", 0.3175, 0.033, 0.8468]]}}, "values": {"formation_energy_eV_per_atom": -0.494, "energy_above_hull_meV_per_atom": 0, "cohesive_energy_eV_per_atom": 3.53, "band_gap_eV": 1.56, "gap_is_direct": false, "least_direct_gap_eV": 1.68, "density_g_per_cm3": 5.56, "volume_Å3_per_atom": 24.72, "magnetic_order": "none", "formation_energy_with_spin_orbit_eV_per_atom": -0.453, "band_gap_with_spin_orbit_eV": 1.53, "least_direct_gap_with_spin_orbit_eV": 1.66, "dimensions_of_bonding": 3, "is_polar": false, "nearest_neighbours_Å": {"P–S": 2.01, "Pd–S": 2.36, "Tl–S": 3.01}, "neighbours": {"Tl1": "7 S at 3.01 to 3.46 Å and 1 Pd at 3.17 Å [1 more S at 3.80 Å]", "Tl2": "7 S at 3.09 to 3.49 Å [1 more S at 3.95 Å]", "Pd": "4 S at 2.36 Å and 2 Tl at 3.17 Å [PdS₄ square, angles 83 to 97°]", "P": "4 S at 2.01 to 2.09 Å", "S1": "1 P at 2.09 Å, 1 Pd at 2.36 Å (P–S–Pd 87°) and 2 Tl at 3.21 and 3.31 Å", "S2": "1 P at 2.04 Å and 4 Tl at 3.01 to 3.39 Å", "S3": "1 P at 2.01 Å and 5 Tl at 3.09 to 3.49 Å", "S4": "1 P at 2.08 Å, 1 Pd at 2.36 Å (P–S–Pd 88°) and 3 Tl (1 at 3.42, 1 at 3.45 and 1 at 3.46 Å)"}, "shortest_distances_of_other_pairs_Å": {"Tl–P": 3.7, "Tl–Tl": 3.84}, "lowest_mixture_of_other_formulas": [{"formula": "Tl3PS4", "space_group": "Pnma", "share_of_atoms": 0.533, "formation_energy_eV_per_atom": -0.512, "structure_is_from": "the Materials Project"}, {"formula": "Tl2PdP2S6", "space_group": "Pnma", "share_of_atoms": 0.367, "formation_energy_eV_per_atom": -0.469, "structure_is_by_analogy": true}, {"formula": "PdS2", "space_group": "Pbca", "share_of_atoms": 0.1, "formation_energy_eV_per_atom": -0.343, "structure_is_from": "the Materials Project"}], "energy_above_that_mixture_meV_per_atom": -15}, "notes_on_the_results": {"notes": ["DFT reaches this structure both by itself and after a learned potential has taken the relaxation's first steps. No distortion of lower symmetry was looked for, except any that an order of spins or orbitals brings, so the crystal may be unstable against one.", "The crystal's relaxation moved far from the starting structure.", "Through its 7 S, Tl1 shares a face with 1 Tl, edges with 5 Tl and 2 P, and corners with 5 Tl, 3 Pd and 3 P. Through its 7 S, Tl2 shares a face with 1 Tl, edges with 6 Tl and 3 P, and corners with 7 Tl, 2 Pd and 1 P. Through its 4 S, Pd shares edges with 2 P, and corners with 10 Tl. Through its 4 S, P shares edges with 5 Tl and 1 Pd, and corners with 4 Tl.", "The formation energy is relative to hcp Tl, fcc Pd (ferromagnetic in r²SCAN+rVV10, unlike the real metal; the moments lower that metal by about 10 meV per Pd atom), black P (measured enthalpies usually start from red P or else from white P, which lies higher) and orthorhombic S₈.", "No moments survive from a start with parallel spins.", "The band gap is indirect, from a point near k = (0.47, 0.16, 0.54) to a point near k = (0.4, −0.29, 0.03). The least direct gap lies at a point near k = (0.33, 0.33, −0.33). Here k is in the reciprocal axes of the conventional cell."], "on_the_method": {"known_error": "On compounds with a large volume per atom in our tests, it missed measured formation enthalpies by 0.06 eV per atom and volumes by 1.7% on average. Its competing phases and elements may have used any of our builds. Put on one zero, their energies agreed within 0.13 meV per atom in nine of ten, but about one magnetic run in fifty ended in another state."}}, "run_times": {"relaxation_and_ground_state": ["The learned potential PET-MAD, first guess at the structure, which DFT may not use (15 atoms): 18 s on 4 vCPUs (AMD EPYC).", "Our DFT code, r²SCAN+rVV10 single point, 2 runs (15 atoms, 24 k-points, spin-polarised): 10 to 12 s each on 16 vCPUs (Intel Xeon).", "Our DFT code, r²SCAN+rVV10 single point (15 atoms, 18 k-points): 7 s on 4 vCPUs (AMD EPYC).", "Our DFT code, r²SCAN+rVV10 relaxation, 5 runs (15 atoms): from 8 s (18 k-points, 2 steps) to 21 s (24 k-points, 11 steps) on 16 vCPUs (Intel Xeon), summing to 70 s.", "Our DFT code, r²SCAN+rVV10 single point with band energies, 4 runs (15 atoms, 30 k-points): from 9 s (bands at 60 k-points) to 25 s (bands at 90 k-points) on 16 vCPUs (Intel Xeon), summing to 63 s.", "Our DFT code, r²SCAN+rVV10+SOC single point with band energies (15 atoms, 18 k-points, bands at 16 k-points): 18 s on 16 vCPUs (Intel Xeon).", "Together these used 48 vCPU-minutes."]}}